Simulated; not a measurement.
{"property": "formation energy and charge levels of a defect in a 2D semiconductor or insulator", "host": "monolayer WTe₂ (2H)", "formula": "WTe2", "defect": "an adatom of In", "symbol": "In_ad", "series": ["Adatoms on monolayer WTe₂, with what is put in changing", "Monolayers with In as an adatom, with the host changing"], "method": "Plane-wave PAW DFT in our DFT code, on a free-standing monolayer that repeats only in its plane, with no symmetry and no vibrations. r²SCAN+rVV10 made 95 rough relaxations in a cell of 36 sites at one k-point, from different sites, remade bonds, random moves and net spins, and from the lowest neutral shapes among 120 relaxations in a learned potential. The search had no starts from the learned potential PET-MAD. In 3,051 other cases its starts gave a neutral form over 0.1 eV (4% of a typical gap) below the other first starts' in 1.0%, and such a form of another defect in 2.4%. That test covered only neutral states. r²SCAN+rVV10 relaxed the lowest few at each charge in the main cell of 108 sites at Γ, and HSE06, which has no dispersion here, relaxed the lowest few of those, and each charge's shape at the next. r²SCAN+rVV10 also tried HSE06's lowest. rev-vdW-DF2 relaxed only r²SCAN+rVV10's lowest, or failing that HSE06's. Each of these three functionals has its own lattice, which is held. Forces were brought under 0.025 eV/Å. The charges from −2 to +2 were tried. The screened hybrid is a single point on HSE06's structure. It is r²SCAN with a share of exact exchange that follows the sheet's calculated screening, from 5% at short range to 100% at long range. Spin–orbit coupling is only in the values that name it, which are single points with any moment along the normal. Each listed charge's lowest state in the main cell was tested by our DFT code's search for lower electronic states. A charged cell is corrected to a lone defect by our own form of the dielectric-slab correction (after Komsa and others, Phys. Rev. X 4, 031044), with r²SCAN+rVV10's static polarisabilities and the far atoms' potentials. The large cell has 243 sites.", "lab_check_and_known_error": "This kind missed its lab check for levels, sites and ionisation energies, and passed it for the type of doping. The levels were measured by tunnelling in Mo and W dichalcogenides on substrates, while these sheets are free, and are themselves uncertain by 0.1 to 0.35 eV. With spin–orbit shifts added, HSE06's one-electron levels missed 21 measured depths by 0.30 eV on average (14% of the gap, against a mark of 10%), mostly by being shallower, and ordered 87% of clearly different pairs rightly. Its charge transition levels missed 12 by 0.29 eV (15%), the screened hybrid's by 0.27 (14%), and both ordered only 55% rightly. HSE06 had the measured type of doping in 24 of 26 cases, and the site, shape or spin in 10 of 14, some of them measured on thicker crystals, and two hosts' ionisation energies missed by 3% on average. Before doubtful measurements were set aside those were 25 of 29, 10 of 15 and, for three hosts, 6%. No formation energy was checked against a measurement. In r²SCAN+rVV10, and mostly in Mo and W dichalcogenides, a cell about twice as large moved formation energies and levels by 0.02 eV on average (under 1% of the mean energy or gap), though a shallow carrier's can move by 0.2. In that functional VASP repeated 49 formation energies to 0.02 eV on average (0.7% of their mean size), and 99 levels to under 0.01 eV (0.3% of the gap). In 59 cases from across this kind, a search with three times the starts found an HSE06 state that was over 0.1 eV lower (4% of a typical gap) at 10 of 195 charges, by up to 0.85 eV, though at none in a Mo or W dichalcogenide.", "definitions": "A defect counts as named while its guests stay near their sites and no other atom leaves its own by most of a bond. Other defects of the same atoms, such as swaps, weren't searched in full. Charge transition levels are thermodynamic, between the lowest shapes and spins found at each charge, and include the weakly screened energy of charging a sheet in vacuum. Of the band gaps, only the screened hybrid's and G₀W₀'s have that energy too, so a level just beyond another method's edge (a negative depth) can be inside a free sheet's gap. The screened hybrid's depths can be a few tenths of an eV too large, as its gap is mostly wider than G₀W₀'s and lacks spin–orbit coupling. A substrate or a dielectric would narrow the gap, and make donors and acceptors shallower. A carrier spreads over the cell if its mean weight on the outer half of the atoms is over 60% of that on all. A charge that is only such a carrier isn't counted, and a method that doesn't hold a charge has no value for its levels. A defect that is positive at mid-gap acts as a donor, and one that is negative as an acceptor, while a neutral one may still be a deep trap. There two charges are given where a level lies within 0.1 eV, and a neutral defect's spread carrier counts as given up. The screening length is 2π times the in-plane polarisability. One-electron levels are Kohn–Sham eigenvalues above that method's valence band, aligned by the far atoms with no charge correction. They're among the ten bands on either side of the last filled one, less those that spread over the cell. Without spin or spin–orbit coupling each holds two electrons. HSE06's solid reservoirs have r²SCAN+rVV10's cells, which are scaled to its own minimum unless they hold layers, chains or molecules. In a limit that is rich in one of the host's elements, the monolayer sets the other's, and no further compound is considered. A method in which the monolayer is unstable against its elements has no such limits. Heights count from the bent sheet, and nearest atoms are in Å from the defect's middle, with z along the normal. Moments are Hirshfeld's. A small v is a vacancy.", "notes": ["This semiconducting 2H form of WTe₂ is metastable. In r²SCAN+rVV10 the 1T′ monolayer is 0.12 eV lower for each formula unit.", "At the charge +2, r²SCAN+rVV10 didn't hold a further hole at the defect.", "In r²SCAN+rVV10 the level to the charge -2 lies well inside the conduction band, and isn't listed."], "host_values": {"lattice_constants_Å": {"HSE06": [3.52], "r²SCAN+rVV10": [3.538], "rev-vdW-DF2": [3.541]}, "bonds_in_HSE06_Å": {"W–Te": [2.71]}, "band_gap_eV": {"HSE06": 1.53, "screened hybrid": 1.9, "r²SCAN+rVV10": 1.18, "rev-vdW-DF2": 1.1, "r²SCAN+rVV10 with spin–orbit coupling": 0.86, "G₀W₀ from r²SCAN, on HSE06's structure": 1.71}, "valence_band_from_the_vacuum_eV": {"HSE06": -5.0, "screened hybrid": -5.2, "r²SCAN+rVV10": -4.88, "rev-vdW-DF2": -4.9, "r²SCAN+rVV10 with spin–orbit coupling": -4.59}, "static_screening_length_in_r²SCAN+rVV10_Å": 61.4, "carriers_trapped_by_the_perfect_sheet": {"about": "In the same cells and methods, the sheet with no defect was searched for a pair of holes or of electrons that traps itself, from joined atoms and broken bonds, and in HSE06 for a single carrier, from a few distortions. A positive depth means that they are lower trapped than in the band, and a negative one that the state is metastable. No barrier to trapping was calculated, and none of this was checked against a measurement.", "states": [{"carriers": "an electron", "structure_in_HSE06": "No bond is made or broken. The largest moment is 0.49 μB, on W.", "transition": "(0/-1)", "below_the_conduction_band_eV": {"HSE06": -0.28, "screened hybrid": -0.08}}]}, "formation_energy_eV_per_formula_unit": {"HSE06": -0.39, "r²SCAN+rVV10": 0.01, "rev-vdW-DF2": 0.06}}, "formation_energy_when_neutral_eV": {"caution": "Some of these results are doubtful; see the notes after them.", "from solid In (I4/mmm)": {"HSE06": 1.52, "r²SCAN+rVV10": 1.55, "rev-vdW-DF2": 1.38, "r²SCAN+rVV10 in the large cell": 1.59}, "notes_on_the_results": {"caution": ["The defect overlaps its images, so this value depends on the cell's size. In r²SCAN+rVV10 it moves by +0.17 eV from Γ to the zone's boundary. In r²SCAN+rVV10, rev-vdW-DF2 and r²SCAN+rVV10 in the large cell a carrier spreads over the cell, unlike in HSE06."]}}, "energy_released_as_the_free_neutral_atom_joins_the_sheet_eV": {"HSE06": 0.79, "r²SCAN+rVV10": 1.1, "rev-vdW-DF2": 1.05, "r²SCAN+rVV10 in the large cell": 1.05}, "charge_with_the_Fermi_level_at_mid_gap": {"HSE06": "+1", "screened hybrid": "+1", "r²SCAN+rVV10": "+1", "rev-vdW-DF2": "+1"}, "charges_stable_within_the_gap": {"HSE06": [1, 0], "screened hybrid": [1, 0, -1]}, "charge_transition_levels": [{"transition": "(+1/0)", "caution": "Some of these results are doubtful; see the notes after them.", "from_the_vacuum_eV": {"HSE06": -3.98, "screened hybrid": -3.98, "r²SCAN+rVV10": -4.04, "rev-vdW-DF2": -4.12, "r²SCAN+rVV10 with spin–orbit coupling": -4.05, "r²SCAN+rVV10 in the large cell": -3.99}, "above_the_valence_band_eV": {"HSE06": 1.02, "screened hybrid": 1.22, "r²SCAN+rVV10": 0.84, "rev-vdW-DF2": 0.78, "r²SCAN+rVV10 with spin–orbit coupling": 0.54, "r²SCAN+rVV10 in the large cell": 0.89}, "below_the_conduction_band_eV": {"HSE06": 0.51, "screened hybrid": 0.68, "r²SCAN+rVV10": 0.34, "rev-vdW-DF2": 0.32, "r²SCAN+rVV10 with spin–orbit coupling": 0.32, "r²SCAN+rVV10 in the large cell": 0.29}, "notes_on_the_results": {"caution": ["The defect overlaps its images, so this value depends on the cell's size. In r²SCAN+rVV10 it moves by +0.17 eV from Γ to the zone's boundary. In r²SCAN+rVV10, rev-vdW-DF2, r²SCAN+rVV10 with spin–orbit coupling and r²SCAN+rVV10 in the large cell a carrier spreads over the cell, unlike in HSE06."]}}, {"transition": "(0/-1)", "caution": "Some of these results are doubtful; see the notes after them.", "from_the_vacuum_eV": {"HSE06": -3.41, "screened hybrid": -3.48, "r²SCAN+rVV10": -3.53, "rev-vdW-DF2": -3.67, "r²SCAN+rVV10 with spin–orbit coupling": -3.54, "r²SCAN+rVV10 in the large cell": -3.59}, "above_the_valence_band_eV": {"HSE06": 1.58, "screened hybrid": 1.72, "r²SCAN+rVV10": 1.35, "rev-vdW-DF2": 1.23, "r²SCAN+rVV10 with spin–orbit coupling": 1.05, "r²SCAN+rVV10 in the large cell": 1.29}, "below_the_conduction_band_eV": {"HSE06": -0.06, "screened hybrid": 0.18, "r²SCAN+rVV10": -0.17, "rev-vdW-DF2": -0.13, "r²SCAN+rVV10 with spin–orbit coupling": -0.19, "r²SCAN+rVV10 in the large cell": -0.11}, "notes_on_the_results": {"caution": ["The defect overlaps its images, so this value depends on the cell's size. In r²SCAN+rVV10 it moves by -0.17 eV from Γ to the zone's boundary. In r²SCAN+rVV10, rev-vdW-DF2, r²SCAN+rVV10 with spin–orbit coupling and r²SCAN+rVV10 in the large cell a carrier spreads over the cell, unlike in HSE06."]}}], "agreement_of_the_methods": "HSE06, r²SCAN+rVV10 and rev-vdW-DF2 agree on the sign of the formation energy from the elements, and span 0.17 eV, or 11% of the largest. HSE06, screened hybrid, r²SCAN+rVV10 and rev-vdW-DF2 agree on its charge at mid-gap. From the vacuum, the 4 functionals' (+1/0) levels span 0.14 eV, or 9% of HSE06's gap. From the vacuum, the 4 functionals' (0/-1) levels span 0.26 eV, or 17% of HSE06's gap.", "states": [{"charge": 1, "method": "HSE06", "net_spin_μB": 0, "structure": "One In lies 2.48 Å beyond the sheet's outer plane of atoms, in line with a site of W along the normal, with 3 Te at 3.25 Å.", "Bader_charges_e": ["In +0.65"], "one_electron_levels_in_the_gap_eV": {"HSE06": [], "r²SCAN+rVV10 with spin–orbit coupling": []}, "charge_correction_eV": 0.8, "nearest_atoms": ["In 0.00 0.00 4.30", "Te -1.79 -1.03 1.80", "Te 0.00 2.07 1.80", "Te 1.79 -1.03 1.80", "W 0.00 0.00 0.04"], "next_states_found": [{"higher_by_eV": {"HSE06": 0.14}, "net_spin_μB": 0, "structure": "One In lies 2.62 Å beyond the sheet's outer plane of atoms, in a hollow, with 3 Te at 3.33 Å."}]}, {"charge": 0, "method": "HSE06", "net_spin_μB": 1, "structure": "One In lies 2.38 Å beyond the sheet's outer plane of atoms, in line with a site of W along the normal, with 3 Te at 3.16 (×2) and 3.26 Å.", "largest_moments_μB": ["W 0.64", "W 0.12", "W 0.12", "W 0.09"], "Bader_charges_e": ["In +0.57"], "one_electron_levels_in_the_gap_eV": {"HSE06": ["0.75: up, filled, 71% on W, 26% on Te", "0.13: down, filled, 70% on W, 30% on Te"], "r²SCAN+rVV10 with spin–orbit coupling": []}, "nearest_atoms": ["In 0.00 0.00 4.19", "Te 1.74 -0.88 1.70", "Te -1.74 -0.88 1.70", "Te 0.00 2.33 1.91", "W 0.00 0.42 0.03"], "next_states_found": [{"higher_by_eV": {"HSE06": 0.08}, "net_spin_μB": 1, "structure": "One In lies 2.42 Å beyond the sheet's outer plane of atoms, in line with a site of W along the normal, with 3 Te at 3.21 Å."}]}, {"charge": -1, "method": "HSE06", "net_spin_μB": 0, "structure": "One In lies 2.41 Å beyond the sheet's outer plane of atoms, in a hollow, with 3 Te at 3.14 (×2) and 3.23 Å. Of the host's atoms, these have drawn together: W–W from 3.52 to 2.96 Å and W–W from 3.52 to 2.97 Å.", "Bader_charges_e": ["In +0.47"], "one_electron_levels_in_the_gap_eV": {"HSE06": ["0.20: filled, 66% on W, 33% on Te", "0.81: filled, 61% on W, 33% on Te, 5% on In"], "r²SCAN+rVV10 with spin–orbit coupling": ["0.46 (×2): filled"]}, "charge_correction_eV": 0.62, "nearest_atoms": ["In 0.00 0.00 4.22", "Te 1.69 -0.70 1.66", "Te -1.69 -0.70 1.66", "Te 0.00 2.44 2.10", "W 0.00 0.76 0.02"], "next_states_found": [{"higher_by_eV": {"HSE06": 0.05}, "net_spin_μB": 0, "structure": "One In lies 2.28 Å beyond the sheet's outer plane of atoms, in line with a site of W along the normal, with 3 Te at 3.10 (×2) and 3.24 Å. Of the host's atoms, these have drawn together: W–W from 3.52 to 2.84 Å, W–W from 3.52 to 3.08 Å and W–W from 3.52 to 3.09 Å."}]}], "lowest_neutral_shapes_of_the_search": [{"method": "r²SCAN+rVV10, roughly, in the small cell", "above_the_lowest_eV": 0.0, "net_spin_μB": 1, "structure": "One In lies 2.20 Å beyond the sheet's outer plane of atoms, in line with a site of W along the normal, with 3 Te at 3.15 Å. Of the host's atoms, these have drawn together: W–W from 3.54 to 2.90 Å (×3), W–W from 3.54 to 2.95 Å (×2) and W–W from 3.54 to 2.96 Å (×4)."}, {"method": "r²SCAN+rVV10, roughly, in the small cell", "above_the_lowest_eV": 0.01, "net_spin_μB": 1, "structure": "One In lies 2.38 Å beyond the sheet's outer plane of atoms, in line with a site of W along the normal, with 3 Te at 3.14 (×2) and 3.24 Å."}, {"method": "r²SCAN+rVV10, roughly, in the small cell", "above_the_lowest_eV": 0.06, "net_spin_μB": 1, "structure": "One In lies 2.54 Å beyond the sheet's outer plane of atoms, bridging two atoms, with 2 Te at 3.14 and 3.16 Å."}], "run_times": ["r²SCAN+rVV10 single point in our DFT code (36 atoms): 15 s on 4 vCPUs (AMD EPYC).", "r²SCAN+rVV10 rough relaxations of the search, up to eight in turn, in our DFT code, 19 runs (37 atoms): 26 to 13,503 s each on 4 vCPUs (AMD EPYC 9755).", "relaxations with a learned potential, and not DFT (37 atoms): 2 s on one shared H100.", "r²SCAN+rVV10 single point in our DFT code, 5 runs (108 to 109 atoms): 45 to 316 s each on 16 vCPUs (AMD EPYC, AMD EPYC 9755, Intel Xeon 6975P-C).", "r²SCAN+rVV10 relaxation in our DFT code, 14 runs (109 atoms): 135 to 4,236 s each on 16 vCPUs (AMD EPYC 9755, Intel Xeon 6975P-C).", "HSE06 single point in our DFT code (108 atoms): 13 s on one H100.", "HSE06 relaxation in our DFT code, 11 runs (109 atoms): 13 to 36 s each on one H100.", "HSE06 search for a lower electronic state in our DFT code, 3 runs (109 atoms): 52 to 78 s each on one H100.", "r²SCAN+rVV10 search for a lower electronic state in our DFT code, 3 runs (109 atoms): 938 to 1,177 s each on 16 vCPUs (AMD EPYC 9755).", "screened hybrid single point in our DFT code (108 atoms): 33 s on one H200.", "screened hybrid single point with a search for a lower electronic state in our DFT code, 3 runs (109 atoms): 59 to 168 s each on one H100.", "rev-vdW-DF2 single point in our DFT code (108 atoms): 26 s on 16 vCPUs (AMD EPYC).", "rev-vdW-DF2 relaxation with a search for a lower electronic state in our DFT code, 3 runs (109 atoms): 163 to 587 s each on 16 vCPUs (AMD EPYC 9755).", "r²SCAN+rVV10 spin–orbit single point in our DFT code (108 atoms): 17 s on one H200.", "r²SCAN+rVV10 spin–orbit single point with a search for a lower electronic state in our DFT code, 3 runs (109 atoms): 26 to 67 s each on one H100.", "r²SCAN+rVV10 single point in our DFT code (243 atoms): 15 s on one H200.", "r²SCAN+rVV10 relaxation in our DFT code, 3 runs (244 atoms): 22 to 37 s each on one H100."]}